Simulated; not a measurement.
{"formula": "SrErCuS3", "space_group": "Cmcm", "property": "Seebeck coefficient against doping and temperature", "of": {"carriers": "holes"}, "method": {"name": "Boltzmann equation at a constant relaxation time, on HSE06's bands without spin–orbit coupling, as our own script fitted them to its levels and r²SCAN's", "program": "Our DFT code and BoltzTraP2 26.3.1", "known_error": "In our only tests with gaps over 1 eV in r²SCAN, on three oxides and TiCoSb, whose gaps reach 2.2 eV, it fell short of all 14 measured coefficients, typically by a third. Those tests were with spin–orbit coupling."}, "notes": ["BoltzTraP2 interpolated the bands from 96 k-points that symmetry leaves distinct, and misses further points near the edges by about 4 meV.", "Each mass is that of one parabolic band with as many holes and the same conductivity or Seebeck coefficient.", "The values without an axis are for grains of all orientations side by side.", "While one sign of carrier conducts, the coefficient depends on how the relaxation time changes with energy, and not on its length. The second set of values has scattering in proportion to the density of states, which in doped crystals missed measurements by more, nearly always falling short, and sometimes had the wrong sign.", "The highest power factor is sought among the dopings of 10¹⁷ to 10²¹ per cm³ that give the coefficient the carriers' own sign, and leave the Fermi level within 0.5 eV of the gap.", "Doping only moves the Fermi level in the static crystal's bands, which is crude at 10²¹ per cm³. Phonon drag and polarons are left out, and whether the crystal can be so doped or so heated isn't calculated.", "The remaining notes are on the crystal's structure and ground state.", "Er is calculated as trivalent, with its 4f electrons held in the core, so their moment and levels are left out. Its PAW file is pslibrary's, regenerated with an added f projector that was set by agreement with VASP.", "r²SCAN puts Cu's and Ag's filled d levels too high, so such a compound's gap is typically 0.6 to 1.1 eV too narrow, and can close."], "caution": "Some of these results are doubtful; see the notes after them.", "structure": {"cell": {"a": 3.91, "b": 12.998, "c": 10.105}, "sites": [["Sr", "4c", 0, 0.2517, 0.25], ["Er", "4a", 0, 0, 0], ["Cu", "4c", 0, 0.5277, 0.25], ["S", "4c", 0, 0.9249, 0.25], ["S", "8f", 0, 0.3646, 0.5675]], "relaxed_in": "r²SCAN", "starting_structure": "a measured one from the Crystallography Open Database"}, "values": {"net_doping_per_cm3": [1e+18, 1e+19, 1e+20, 1e+21], "seebeck_coefficient_microvolt_per_K": {"300 K": [558, 361, 176, 60], "600 K": [658, 460, 267, 107], "900 K": [715, 517, 322, 144]}, "seebeck_coefficient_with_scattering_by_density_of_states_microvolt_per_K": {"300 K": [489, 295, 124, 18], "600 K": [587, 390, 200, 50], "900 K": [644, 446, 251, 81]}, "seebeck_coefficient_by_axis_microvolt_per_K": {"a": {"300 K": [552, 356, 173, 66], "600 K": [660, 462, 271, 119], "900 K": [724, 526, 331, 156]}, "b": {"300 K": [556, 360, 178, 65], "600 K": [665, 467, 275, 116], "900 K": [725, 527, 331, 153]}, "c": {"300 K": [564, 367, 179, 51], "600 K": [652, 454, 260, 89], "900 K": [700, 502, 306, 122]}}, "conductivity_over_relaxation_time_1e18_per_ohm_m_s": {"300 K": [0.027, 0.27, 2.7, 23], "600 K": [0.025, 0.25, 2.5, 21], "900 K": [0.022, 0.22, 2.2, 19]}, "conductivity_over_relaxation_time_by_axis_1e18_per_ohm_m_s": {"a": {"300 K": [0.034, 0.34, 3.3, 28], "600 K": [0.031, 0.31, 3.0, 27], "900 K": [0.028, 0.28, 2.8, 25]}, "b": {"300 K": [0.015, 0.15, 1.5, 14], "600 K": [0.014, 0.14, 1.4, 13], "900 K": [0.013, 0.13, 1.3, 12]}, "c": {"300 K": [0.032, 0.32, 3.3, 27], "600 K": [0.03, 0.3, 2.9, 24], "900 K": [0.025, 0.25, 2.5, 20]}}, "fermi_level_below_the_valence_band_top_eV": {"300 K": [-0.1, -0.04, 0.04, 0.19], "600 K": [-0.26, -0.14, -0.01, 0.17], "900 K": [-0.45, -0.27, -0.08, 0.14]}, "conductivity_mass_in_electron_masses": {"300 K": [1.0, 1.0, 1.0, 1.2], "600 K": [1.1, 1.1, 1.1, 1.3], "900 K": [1.3, 1.3, 1.3, 1.5]}, "seebeck_mass_in_electron_masses": {"300 K": [1.6, 1.7, 1.7, 2.0], "600 K": [1.8, 1.8, 1.8, 2.0], "900 K": [1.9, 1.9, 1.9, 1.9]}, "highest_power_factor_over_relaxation_time_1e10_W_per_m_K2_s": {"300 K": 8.9, "600 K": 26, "900 K": 40}, "doping_at_that_power_factor_per_cm3": {"300 K": 3e+20, "600 K": 6e+20, "900 K": 8e+20}, "seebeck_coefficient_at_that_power_factor_microvolt_per_K": {"300 K": 117, "600 K": 137, "900 K": 160}, "gap_of_these_bands_eV": 2.25}, "ground_state": {"method": "r²SCAN", "program": "our DFT code", "energy_above_hull_meV_per_atom": 0, "magnetic_order_without_4f_moments": "none"}, "notes_on_the_results": {"notes": ["The bands are r²SCAN's, corrected by a fit to HSE06's own levels at 59 k-points. Near the edges the fit misses a point that is left out of it by about 8 meV, on average.", "The bands have a gap of 2.25 eV, against a gap of 1.55 eV in r²SCAN. The 4f electrons of Er are held in the core. That leaves out their moments, which would scatter the carriers, and their levels, which may lie in the gap and trap them.", "Within 0.3 eV of their top, the valence bands have maxima at Γ (one valley), at Γ (one valley, 0.02 eV lower) and at Γ (one valley, 0.15 eV lower).", "These bands leave out spin–orbit coupling, which our DFT code can't give with the PAW files that we made to hold 4f in the core. It would change the coefficient wherever it splits or moves a band's edge. In VASP's r²SCAN, the bands have a gap of 1.56 eV with it, and a gap of 1.57 eV without."]}, "run_times": {"this_property": ["Our DFT code, r²SCAN single point with band energies, 5 runs (12 atoms, 48 k-points): from 7 s (bands at 4 k-points) to 15 s (bands at 40 k-points) on 4 vCPUs (Intel Xeon), summing to 53 s.", "Our DFT code, r²SCAN single point with band energies (12 atoms, 48 k-points, bands at 69 k-points): 14 s on 16 vCPUs (Intel Xeon).", "Gaussian-process model of a hybrid's correction to the bands, 3 runs: 1 to 2 s each on 4 vCPUs (Intel Xeon), summing to 5 s.", "Our DFT code, HSE06 single point with band energies, 2 runs (12 atoms, 24 k-points, light settings): 3.3 min (bands at 20 k-points) and 4.5 min (bands at 28 k-points) on 16 vCPUs (Intel Xeon).", "BoltzTraP2, band interpolation and Boltzmann transport (12 atoms, 9 bands, 96 irreducible k-points): 6 s on 4 vCPUs (Intel Xeon).", "BoltzTraP2, band interpolation and search for valleys (12 atoms, 9 bands, 96 irreducible k-points): 4 s on 4 vCPUs (Intel Xeon).", "Together these used 2.2 vCPU-hours."]}}